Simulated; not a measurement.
{"material": "amorphous Al₂Ca₂O₅ on GaN", "family": "amorphous insulators on GaN and silicon carbide", "design": {"channel": "GaN", "host": "Al", "guest": "Ca", "share": 0.5, "nitrogen": 0}, "what": "one cell of amorphous Al₂Ca₂O₅", "formula": "Al26Ca26O65", "method": "Quenched from the melt with the learned potential PET-MAD, which also gave the vibrations, and relaxed with its cell in r²SCAN (our DFT code). The gap with vibrations is from one snapshot, so its difference from the gap at rest is noisy. A gap is at Γ. It passes over one filled level for every 20 anions, and up to as many empty ones that are spread over fewer than ten atoms. Our DFT code is version 0.2.0, and VASP is version 6.6.1, in our patched build r10. PET-MAD gives forces in two ways, as the gradient of its energy and by a quicker direct prediction, which needn't agree with it. This cell was quenched with the gradient, and the glasses in the method's own check against measurements with the direct forces. The optical permittivity is from r²SCAN in VASP.", "check_against_measurements": {"summary": "Barriers for holes were compared with 18 photoemission values from three groups, mostly of simple oxides on GaN. A change of insulator within one group's values was 0.63 eV off, against 1.03 eV for predicting no change, but among the metal oxides alone it was hardly better than predicting no change. Barriers for electrons failed the same check (1.6 eV off, no better than no change), and oxynitrides, the interface's own dipole and the other properties are unchecked.", "properties": {"barrier for holes": {"bar": "missed, with an error in a change of 0.63 eV, where 0.5 was allowed and predicting no change gives 1.03", "least_change_taken_as_resolved": "0.65 eV"}}, "failed": {"barrier for electrons": "an error in a change of 1.63 eV, against a bar of 0.50 and 1.60 for predicting no change"}}, "known_limit": "Against 12 measured cases on GaN and SiC, ten of this method's conduction edges were within about 0.8 eV, as often high as low. MgO's was about 3 eV too low, and that of an oxide of Al and Ti 1.5 eV too high. So a change in the barrier for electrons between insulators was no better than predicting none.", "caveats": ["By our own rule, a cell is partly crystallised if its cations' strongest Bragg peak is over half a perfect crystal's. Glassy ones have 0.15 to 0.4 of it, and some lie between.", "The hybrid's gaps of these glasses can miss those of real films by about 2 eV either way. Silica's is 9.9 eV against a measured 8.9 (Afanas'ev and Stesmans, 2000), and MgO's barriers on GaN are 2.3 eV for holes and 0.1 for electrons, against a measured 1.2 and 2.8 (Supardan and colleagues, 2019)."], "quench_ps": 13.8, "partly_crystallised": false, "density_g_cm3": 2.8, "optical_permittivity_zz": 2.815, "gap_ev": {"r2scan": 3.927, "hse06": 4.897, "dielectric_dependent_pbe0": 6.577, "dielectric_dependent_pbe0_with_vibrations": 6.079}, "cations": {"Al": {"anions_around": 4.038, "median_bond_angstrom": 1.765}, "Ca": {"anions_around": 5.538, "median_bond_angstrom": 2.379}}, "largest_force_left_ev_angstrom": 0.04, "structure_from_learned_potential": {"lattice_angstrom": [[11.854, 0.0, 0.0], [0.0, 11.854, 0.0], [0.0, 0.0, 11.854]], "sites_fractional": [["O", 0.0439, 0.2003, 0.6248], ["O", 0.1023, 0.8685, 0.9199], ["O", 0.7991, 0.2793, 0.4326], ["Ca", 0.0553, 0.5705, 0.6629], ["Al", 0.0728, 0.2476, 0.0348], ["O", 0.8884, 0.5454, 0.1542], ["O", 0.3225, 0.1233, 0.9522], ["Al", 0.4696, 0.042, 0.1958], ["Ca", 0.1497, 0.0252, 0.5641], ["Al", 0.2521, 0.6053, 0.4921], ["O", 0.975, 0.7481, 0.2973], ["Al", 0.9567, 0.8431, 0.9357], ["Al", 0.3518, 0.9751, 0.6962], ["O", 0.7148, 0.8699, 0.14], ["Al", 0.5799, 0.5547, 0.7604], ["O", 0.1416, 0.1231, 0.382], ["Al", 0.3711, 0.4301, 0.641], ["Ca", 0.7804, 0.6944, 0.2191], ["Al", 0.9934, 0.305, 0.7141], ["Al", 0.0428, 0.7846, 0.429], ["O", 0.5155, 0.5538, 0.8918], ["O", 0.7289, 0.1924, 0.2159], ["O", 0.86, 0.5672, 0.7119], ["O", 0.8373, 0.0125, 0.7019], ["Al", 0.9063, 0.8809, 0.6751], ["Ca", 0.7311, 0.6311, 0.5456], ["O", 0.8708, 0.9517, 0.9736], ["O", 0.9697, 0.7525, 0.0586], ["O", 0.392, 0.3294, 0.7502], ["O", 0.9256, 0.0672, 0.3392], ["O", 0.9433, 0.2887, 0.0841], ["Al", 0.2257, 0.1732, 0.273], ["O", 0.1775, 0.3405, 0.9829], ["Ca", 0.1707, 0.0262, 0.015], ["Ca", 0.6238, 0.2527, 0.3691], ["O", 0.1499, 0.1818, 0.1461], ["Ca", 0.4826, 0.0238, 0.94], ["Ca", 0.1562, 0.2986, 0.4837], ["O", 0.3292, 0.9419, 0.5515], ["O", 0.184, 0.7365, 0.1726], ["O", 0.8185, 0.6032, 0.9401], ["O", 0.3375, 0.7094, 0.5498], ["O", 0.0553, 0.9101, 0.6881], ["O", 0.6283, 0.8808, 0.9154], ["Ca", 0.5418, 0.7521, 0.0293], ["Al", 0.7266, 0.9408, 0.0078], ["Ca", 0.4414, 0.185, 0.6285], ["O", 0.5762, 0.1395, 0.5126], ["O", 0.1081, 0.6556, 0.4728], ["O", 0.4519, 0.9149, 0.1198], ["O", 0.7312, 0.7541, 0.3908], ["Ca", 0.5336, 0.351, 0.886], ["Ca", 0.3276, 0.6663, 0.7315], ["Al", 0.9359, 0.608, 0.0306], ["Ca", 0.1886, 0.6934, 0.9806], ["O", 0.8465, 0.532, 0.438], ["Ca", 0.5744, 0.4614, 0.1548], ["O", 0.3731, 0.3427, 0.5181], ["Ca", 0.5705, 0.8148, 0.2915], ["O", 0.142, 0.694, 0.7681], ["O", 0.0939, 0.3988, 0.7692], ["Al", 0.6569, 0.1953, 0.088], ["Al", 0.7919, 0.8514, 0.4807], ["O", 0.7769, 0.8057, 0.6209], ["Al", 0.8828, 0.3934, 0.4685], ["O", 0.3909, 0.7921, 0.3445], ["O", 0.3042, 0.5291, 0.3756], ["O", 0.5413, 0.8739, 0.5067], ["O", 0.1278, 0.9009, 0.3969], ["O", 0.8949, 0.7882, 0.8091], ["O", 0.582, 0.6502, 0.1876], ["O", 0.8751, 0.3166, 0.8139], ["Ca", 0.273, 0.8944, 0.251], ["O", 0.2427, 0.509, 0.6087], ["Al", 0.3982, 0.8285, 0.4893], ["Al", 0.3737, 0.3936, 0.3758], ["Al", 0.0512, 0.7991, 0.1806], ["Ca", 0.9119, 0.2465, 0.266], ["O", 0.0806, 0.9466, 0.1847], ["O", 0.6681, 0.432, 0.7541], ["Al", 0.5893, 0.0064, 0.4582], ["Ca", 0.3366, 0.2579, 0.0844], ["O", 0.2753, 0.1025, 0.6835], ["Al", 0.8123, 0.4258, 0.728], ["O", 0.5135, 0.1558, 0.1103], ["Al", 0.3897, 0.5364, 0.9674], ["O", 0.6615, 0.3319, 0.029], ["O", 0.4252, 0.416, 0.0423], ["O", 0.0107, 0.3732, 0.3931], ["Al", 0.1455, 0.4559, 0.8984], ["Ca", 0.9999, 0.5491, 0.3179], ["O", 0.2707, 0.5345, 0.8804], ["Al", 0.0572, 0.0109, 0.3211], ["O", 0.7388, 0.9851, 0.4522], ["O", 0.5043, 0.3894, 0.3103], ["Ca", 0.6403, 0.8951, 0.724], ["O", 0.4867, 0.0142, 0.7424], ["O", 0.2739, 0.3044, 0.3113], ["Ca", 0.3574, 0.6431, 0.2294], ["O", 0.6987, 0.0895, 0.9921], ["Ca", 0.8321, 0.4001, 0.9965], ["O", 0.0611, 0.15, 0.9216], ["Ca", 0.8542, 0.1214, 0.533], ["O", 0.563, 0.0159, 0.3096], ["Al", 0.8032, 0.6674, 0.8064], ["O", 0.2935, 0.8654, 0.778], ["Ca", 0.2289, 0.2195, 0.8194], ["Al", 0.1462, 0.84, 0.7777], ["O", 0.3701, 0.6618, 0.0402], ["O", 0.0535, 0.5484, 0.9682], ["O", 0.6626, 0.6753, 0.7527], ["Ca", 0.7648, 0.0124, 0.2592], ["O", 0.9034, 0.3804, 0.6159], ["O", 0.4724, 0.5388, 0.6615], ["O", 0.9392, 0.8536, 0.5101], ["O", 0.3323, 0.0787, 0.2383], ["Ca", 0.8772, 0.1121, 0.8706]]}, "structure_after_r2scan": {"lattice_angstrom": [[11.724, -0.048, -0.197], [-0.048, 12.009, -0.183], [-0.197, -0.183, 11.733]], "sites_fractional": [["O", 0.0365, 0.1985, 0.6195], ["O", 0.1063, 0.8699, 0.9266], ["O", 0.8029, 0.272, 0.4359], ["Ca", 0.057, 0.5694, 0.6675], ["Al", 0.0707, 0.2455, 0.0336], ["O", 0.8871, 0.5455, 0.1452], ["O", 0.3258, 0.1309, 0.9554], ["Al", 0.4667, 0.0417, 0.194], ["Ca", 0.1444, 0.0229, 0.5645], ["Al", 0.2503, 0.6041, 0.4933], ["O", 0.9729, 0.7462, 0.2956], ["Al", 0.9588, 0.8483, 0.9403], ["Al", 0.3526, 0.9791, 0.6958], ["O", 0.7119, 0.8678, 0.1356], ["Al", 0.5808, 0.5562, 0.76], ["O", 0.1448, 0.1226, 0.3814], ["Al", 0.3647, 0.4292, 0.6443], ["Ca", 0.781, 0.6983, 0.211], ["Al", 0.9915, 0.3041, 0.712], ["Al", 0.0441, 0.7858, 0.4294], ["O", 0.5164, 0.561, 0.892], ["O", 0.7319, 0.1898, 0.2194], ["O", 0.8594, 0.5727, 0.7061], ["O", 0.8382, 0.0128, 0.7054], ["Al", 0.9087, 0.8835, 0.6796], ["Ca", 0.7309, 0.6313, 0.5385], ["O", 0.871, 0.9552, 0.9781], ["O", 0.9685, 0.7513, 0.0551], ["O", 0.3886, 0.3312, 0.7523], ["O", 0.9279, 0.0608, 0.338], ["O", 0.9363, 0.2782, 0.0777], ["Al", 0.2271, 0.1698, 0.2719], ["O", 0.1747, 0.3429, 0.9925], ["Ca", 0.1779, 0.0302, 0.0167], ["Ca", 0.6235, 0.2497, 0.3704], ["O", 0.1435, 0.1786, 0.1466], ["Ca", 0.4813, 0.0227, 0.9366], ["Ca", 0.1552, 0.2957, 0.4867], ["O", 0.3243, 0.9365, 0.5525], ["O", 0.1822, 0.7271, 0.1755], ["O", 0.8119, 0.6057, 0.9319], ["O", 0.341, 0.7077, 0.5524], ["O", 0.0589, 0.913, 0.6952], ["O", 0.6257, 0.8775, 0.9084], ["Ca", 0.5426, 0.7551, 0.0275], ["Al", 0.7247, 0.9397, 0.0052], ["Ca", 0.4413, 0.1872, 0.6295], ["O", 0.5742, 0.1403, 0.5122], ["O", 0.1064, 0.6574, 0.4734], ["O", 0.4478, 0.9174, 0.112], ["O", 0.7331, 0.7533, 0.3869], ["Ca", 0.5335, 0.3591, 0.8871], ["Ca", 0.3332, 0.6678, 0.7357], ["Al", 0.9326, 0.6085, 0.0228], ["Ca", 0.1859, 0.6917, 0.9785], ["O", 0.8387, 0.5233, 0.4301], ["Ca", 0.5831, 0.4632, 0.1666], ["O", 0.3642, 0.3411, 0.5189], ["Ca", 0.5703, 0.8124, 0.2928], ["O", 0.1496, 0.6997, 0.7712], ["O", 0.1006, 0.3909, 0.7691], ["Al", 0.6551, 0.1946, 0.091], ["Al", 0.7941, 0.852, 0.48], ["O", 0.7809, 0.8053, 0.6191], ["Al", 0.8832, 0.3909, 0.4664], ["O", 0.3912, 0.786, 0.3446], ["O", 0.3018, 0.5261, 0.3763], ["O", 0.5412, 0.8773, 0.5106], ["O", 0.1304, 0.8989, 0.395], ["O", 0.8961, 0.7915, 0.8109], ["O", 0.5841, 0.6503, 0.1858], ["O", 0.8749, 0.3208, 0.8103], ["Ca", 0.2767, 0.8881, 0.2456], ["O", 0.2382, 0.5103, 0.6089], ["Al", 0.397, 0.8258, 0.4913], ["Al", 0.3739, 0.3943, 0.3782], ["Al", 0.0518, 0.7942, 0.1817], ["Ca", 0.9175, 0.2376, 0.2644], ["O", 0.0839, 0.9398, 0.1818], ["O", 0.6699, 0.4359, 0.7567], ["Al", 0.5883, 0.0067, 0.46], ["Ca", 0.3402, 0.2681, 0.0922], ["O", 0.2757, 0.1046, 0.6814], ["Al", 0.8148, 0.4328, 0.7272], ["O", 0.5121, 0.1602, 0.1227], ["Al", 0.3927, 0.5419, 0.9697], ["O", 0.6601, 0.3283, 0.033], ["O", 0.4291, 0.4266, 0.0483], ["O", 0.0115, 0.3736, 0.3913], ["Al", 0.1461, 0.4517, 0.9022], ["Ca", 0.9937, 0.5472, 0.317], ["O", 0.2696, 0.5315, 0.8822], ["Al", 0.0606, 0.0068, 0.3181], ["O", 0.7383, 0.983, 0.4537], ["O", 0.5088, 0.395, 0.3211], ["Ca", 0.6405, 0.8973, 0.7176], ["O", 0.4907, 0.0217, 0.7396], ["O", 0.2824, 0.3007, 0.3009], ["Ca", 0.3539, 0.6355, 0.2286], ["O", 0.6894, 0.0851, 0.9949], ["Ca", 0.8308, 0.3987, 0.9974], ["O", 0.0631, 0.1493, 0.9165], ["Ca", 0.858, 0.1186, 0.5347], ["O", 0.5607, 0.011, 0.3095], ["Al", 0.8014, 0.673, 0.8004], ["O", 0.3004, 0.8759, 0.7855], ["Ca", 0.2287, 0.2195, 0.8204], ["Al", 0.1524, 0.8442, 0.784], ["O", 0.3694, 0.668, 0.0401], ["O", 0.0488, 0.5463, 0.9602], ["O", 0.6594, 0.6767, 0.7422], ["Ca", 0.7605, 0.0114, 0.2598], ["O", 0.9093, 0.3889, 0.6158], ["O", 0.468, 0.5353, 0.6625], ["O", 0.9433, 0.8598, 0.5098], ["O", 0.3279, 0.0713, 0.2361], ["Ca", 0.8749, 0.1141, 0.8761]]}, "run_times": ["r²SCAN and HSE06 on the channel's crystal in our DFT code (4 atoms): 11 s on 16 vCPUs (Intel Xeon).", "melt and quench of the insulator on the channel with PET-MAD, 10 runs (303 atoms): 1,383 to 2,163 s each on 16 vCPUs (AMD EPYC, Intel Xeon).", "r²SCAN relaxation of the stack in our DFT code, 10 runs (393 atoms): 383 to 1,047 s each on 16 vCPUs (AMD EPYC, Intel Xeon).", "melt, quench and vibrations of the glass with PET-MAD, on its energy's gradient, 6 runs (117 atoms): 3,481 to 6,362 s each on 4 vCPUs (AMD EPYC).", "r²SCAN relaxation of the glass in our DFT code, 6 runs (117 atoms): 161 to 256 s each on 16 vCPUs (AMD EPYC, Intel Xeon).", "levels of the glass in our DFT code, once with HSE06 and twice with dielectric-dependent PBE0, 6 runs (117 atoms): 196 to 390 s each on 16 vCPUs (AMD EPYC, Intel Xeon)."]}